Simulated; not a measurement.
{"material": "Fd-3m LaRu₂(100) on P4/mmm TiAl(001)", "family": "joints between two conductors", "design": {"substrate": "TiAl", "film": "LaRu2", "fit": 1}, "method": "One abrupt interface between two stoichiometric slabs in vacuum, at 0 K, with the film strained to the substrate. Indices are on the axes of each space group's standard setting. Each crystal was relaxed beforehand in r²SCAN+rVV10 in VASP. The learned potential PET-MAD ranked its faces and endings, and with D3 chose the arrangement, and but for magnetic metals and some other magnets set the film's thinning and inner displacements and each slab's far face, which DFT holds as they are. r²SCAN+rVV10 in our DFT code (PAW, 480 eV, dipole correction) relaxed up to 6 Å on each side of the interface, and the same atoms of each slab alone, for up to three pairs of endings. The values are those of the pair with the highest work of separation less the cost of its two cuts, which is the potential's less what the bare slabs gain in DFT.", "check_against_measurements": {"summary": "The works were compared with published values for 30 pairs. The 6 pairs of solid elements, whose values rest on estimated surface energies, were 0.27 J/m² off (root mean square), but the 24 of a metal on a carbide, nitride or boride, mostly measured as liquid drops and then raised by 28% (the median by which the solid metals' calculated surface energies exceed their liquids' measured surface tensions), were 1.3 J/m² too high on average, and their differences hardly beat predicting none (1.15 against 1.26 J/m²). The work functions of 41 faces, nearly all of elements, were 0.31 eV off, and 0.11 eV too low on average. Works between other compounds, and the distance, are unchecked. About a fifth of the library was added after this comparison: most of its magnets, ordered alloys and semimetals, every crystal of over 24 atoms, and those with Pr, Nd or a noble gas.", "properties": {"work of separation": {"bar": "missed, with an error in a change of 1.18 J/m², against a bar of 0.45 and 1.44 for predicting no change", "least_change_taken_as_resolved": "1.45 J/m²"}, "contact potential": {"bar": "missed, with an error in a change of 0.41 eV, against a bar of 0.30 and 0.82 for predicting no change", "least_change_taken_as_resolved": "0.45 eV"}}}, "warnings": ["Nothing tests how far the two crystals would react in time, or whether this interface could be grown. Other faces, endings or oxygen contents can give very different values."], "substrate": {"formula": "TiAl", "space_group": "P4/mmm", "lattice_lengths_A": [2.806, 2.806, 4.061], "face": "(001)", "cells_in_the_ending": 1, "outer_planes_before_relaxing": "Ti, Al at 2.0 Å", "on_the_relaxed_bare_face": "each element's outermost atom lies at a depth of 0.0 Å for Ti and 1.9 Å for Al", "bare_work_function_eV": 4.7}, "film": {"formula": "LaRu2", "space_group": "Fd-3m", "lattice_lengths_A": [7.657, 7.657, 7.657], "face": "(100)", "cells_in_the_ending": 1, "outer_planes_before_relaxing": "Ru₂, La at 1.0 Å, Ru₂ at 1.9 Å, La at 2.9 Å", "on_the_relaxed_bare_face": "each element's outermost atom lies at a depth of 0.0 Å for Ru and 0.0 Å for La", "note": "The lattice lengths are the unstrained crystal's, and the bare levels the strained film's.", "bare_work_function_eV": 3.75}, "fit": "1 cell of LaRu₂(100) on 4 of TiAl(001), with [01-1] along [100], in 31.5 Å² and 45 atoms; the film is strained by +3.6% and +3.6% in the plane and −7.8% along its normal", "values": {"work_of_separation_J_per_m2": 4.67, "shortest_distance_across_A": 2.46, "contact_potential_eV": -0.95}, "standard_errors": {}, "definitions": {"work_of_separation_J_per_m2": "The energy to part the interface into two relaxed slabs, with the film still strained.", "shortest_distance_across_A": "The shortest distance between an atom of the substrate and one of the film.", "contact_potential_eV": "The film's work function less the substrate's, on the bare faces that join."}, "search": ["the learned potential PET-MAD, with D3's dispersion, relaxed 48 placings of 6 pairs of endings, and has a work of separation of 4.62 J/m² for this one", "TiAl ends, before relaxing and in one cell of its face, in Ti, Al at 2.0 Å", "LaRu₂ ends, before relaxing and in one cell of its face, in Ru₂, La at 1.0 Å, Ru₂ at 1.9 Å, La at 2.9 Å"], "other_endings": ["in the same DFT with TiAl ending in Al, Ti at 2.0 Å, which ranks 0.48 J/m² behind: contact potential −0.40 eV and work of separation 4.16 J/m², with a bare work function of 4.15 eV for TiAl and Ru–Al nearest across (its joined cell's furthest atom, of Ru, moved 0.34 Å)", "in the same DFT with LaRu₂ ending in Ru, La at 1.0 Å, Ru₂ at 1.9 Å, La at 2.9 Å (the cut goes through a plane of Ru₂, and leaves it partly filled, with Ru), which ranks 0.86 J/m² behind: contact potential −1.51 eV and work of separation 3.93 J/m², with a bare work function of 3.19 eV for LaRu₂ and Ru–Ti nearest across (its joined cell's furthest atom, of Ti, moved 2.13 Å; less sure, for a rearranged joined cell)"], "bonding": "shortest distance across 2.46 Å (Ru–Ti, the film's atom first); contacts within 1.17 times their covalent radii and 0.7 Å of both atoms' shortest: Ru–Ti 31.7 per nm² at 2.46–3.09 Å, La–Ti 6.3 per nm² at 3.14 Å", "structure": {"cell_A": [[5.612, 0.0, 0.0], [0.0, 5.612, 0.0], [0.0, 0.0, 38.4]], "symbols": "Al Ti Al Ti Al Ti Al Ti Al Ti Al Ti Al Ti Al Ti Al Ti Al Ti Al Ti Al Ti La Ru Ru La Ru Ru La Ru Ru La Ru Ru La Ru Ru La Ru Ru La Ru Ru", "substrate_atoms": 24, "positions_from_the_learned_potential_A": [[1.4, 1.4, 7.52], [5.61, 0.0, 9.43], [1.4, 1.4, 11.47], [5.61, 0.0, 13.49], [1.44, 1.4, 15.51], [5.61, 5.56, 17.38], [1.4, 4.21, 7.52], [5.61, 2.81, 9.43], [1.4, 4.21, 11.47], [5.61, 2.8, 13.49], [1.45, 4.21, 15.47], [0.0, 2.86, 17.39], [4.21, 1.4, 7.52], [2.8, 0.0, 9.43], [4.21, 1.4, 11.47], [2.8, 0.0, 13.47], [4.17, 1.4, 15.52], [2.8, 5.59, 17.67], [4.21, 4.21, 7.52], [2.8, 2.81, 9.43], [4.21, 4.21, 11.47], [2.81, 2.8, 13.47], [4.16, 4.21, 15.47], [2.81, 2.82, 17.68], [3.07, 3.1, 30.88], [1.56, 1.2, 29.76], [4.57, 1.21, 29.76], [0.26, 4.15, 29.05], [3.06, 2.73, 28.1], [3.06, 5.4, 28.25], [0.25, 1.39, 27.16], [4.48, 4.2, 26.31], [1.65, 4.21, 26.32], [3.06, 1.4, 25.42], [0.26, 5.61, 24.53], [0.25, 2.8, 24.54], [3.05, 4.21, 23.62], [1.71, 1.41, 22.79], [4.42, 1.41, 22.84], [0.26, 4.21, 21.97], [3.06, 2.63, 20.8], [3.07, 0.19, 20.79], [0.23, 1.4, 20.16], [4.51, 4.21, 19.21], [1.64, 4.2, 19.27]], "relaxed_positions_A": [[1.4, 1.4, 7.52], [5.61, 0.0, 9.43], [1.4, 1.4, 11.47], [5.61, 0.01, 13.51], [1.45, 1.4, 15.54], [5.61, 5.56, 17.44], [1.4, 4.21, 7.52], [5.61, 2.81, 9.43], [1.4, 4.21, 11.47], [5.61, 2.8, 13.51], [1.46, 4.21, 15.52], [0.0, 2.86, 17.44], [4.21, 1.4, 7.52], [2.8, 0.0, 9.43], [4.21, 1.4, 11.47], [2.81, 0.0, 13.47], [4.16, 1.4, 15.54], [2.81, 5.59, 17.74], [4.21, 4.21, 7.52], [2.8, 2.81, 9.43], [4.21, 4.21, 11.47], [2.81, 2.8, 13.47], [4.15, 4.21, 15.52], [2.81, 2.83, 17.74], [3.0, 3.1, 30.94], [1.49, 1.21, 29.82], [4.5, 1.22, 29.82], [0.18, 4.16, 29.12], [2.99, 2.74, 28.16], [2.98, 5.4, 28.32], [0.18, 1.4, 27.22], [4.41, 4.2, 26.37], [1.58, 4.21, 26.38], [2.99, 1.41, 25.49], [0.19, 5.62, 24.59], [0.18, 2.81, 24.61], [2.99, 4.21, 23.66], [1.62, 1.4, 22.85], [4.36, 1.4, 22.87], [0.19, 4.21, 22.01], [3.0, 2.65, 20.82], [3.0, 0.17, 20.82], [0.16, 1.41, 20.22], [4.37, 4.21, 19.25], [1.51, 4.21, 19.31]], "largest_force_eV_per_A": 0.058}, "run_times": ["structure search with the learned potential PET-MAD and D3 (45 atoms): 181 s on 16 vCPUs (AMD EPYC).", "r²SCAN+rVV10 relaxation of a slab in our DFT code, 7 runs (21 to 45 atoms): 23 to 227 s each on 16 vCPUs (AMD EPYC).", "r²SCAN+rVV10 single point of a slab in our DFT code, 7 runs (21 to 45 atoms): 12 to 117 s each on 16 vCPUs (AMD EPYC)."]}